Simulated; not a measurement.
{"formula": "Ca3Ag2Al7", "space_group": "R-3m", "property": "surface energy and work function", "of": {"face": "(0 0 0 1)", "termination": "half a plane of Al, with Ca at 0.62 Å beneath it as cut"}, "method": {"name": "r²SCAN on a slab", "program": "dft", "known_error": "In our r²SCAN tests, work functions were 0.2 eV too low on average and up to 0.7 (37 faces of 16 crystals), and five elements' mean surface energies within 21% of measurement; compounds' are untested."}, "notes": ["The surface stress is rough: in our test on one face of a metal, it went from 0.8 to 1.9 N/m with the mesh and the thickness.", "The cut leaves half of one plane on each side, and a face that ends in a whole plane can have very different values.", "The cut breaks 33.1 Ca–Al (3.29 to 3.30 Å), 11.0 Al–Al (2.80 Å) and 11.0 Ca–Ca (3.46 Å) bonds per nm², for the two new faces together.", "The slab is bare and stoichiometric. A learned potential (PET-OMat) chose its cut and starting positions, from which r²SCAN relaxed it. A reconstruction may have been missed, and no other thickness was tried."], "values": {"surface_energy_J_per_m2": 1.0, "work_function_eV": 2.93, "tensile_surface_stress_averaged_over_directions_N_per_m": 1.6, "outer_atoms_move_out_from_slab_middle_A": {"Al": -0.15}}, "structure": {"cell": {"a": 5.602, "c": 26.724}, "sites": [["Ca", "3a", 0, 0, 0], ["Ca", "6c", 0, 0, 0.1435], ["Ag", "6c", 0, 0, 0.3355], ["Al", "3b", 0, 0, 0.5], ["Al", "18h", 0.1693, 0.8307, 0.4151]], "relaxed_in": "r²SCAN", "starting_structure": "a measured one from the Crystallography Open Database", "slab": {"atoms": 48, "thickness_A": 17.8, "surface_cell": {"a": 5.6, "b": 9.7, "gamma": 90.0}}}, "ground_state": {"method": "r²SCAN", "program": "dft", "energy_above_hull_meV_per_atom": 0, "magnetic_order": "none"}, "notes_on_the_results": {"notes": ["Another cut of this face gives 1.07 J/m², as the mean of its two sides."]}, "run_times": {"this_property": ["The learned potential PET-OMat, first guess at the structure, which DFT may not use (12 atoms): 8 s on 4 vCPUs (Intel Xeon).", "The learned potential PET-OMat, screening and relaxations of candidate slabs, 3 runs (at most 112 atoms): from 65 s (1 face) to 5.3 min (12 faces) on 16 vCPUs (AMD EPYC), summing to 7.8 min.", "r²SCAN relaxation in a fixed cell, 5 runs (cell with vacuum): from 21 s (24 atoms, 49 k-points, 4 steps) to 83 s (36 atoms, 28 k-points, 4 steps) on 16 vCPUs, summing to 4.8 min.", "r²SCAN single point, 10 runs: from 23 s (12 atoms, 800 k-points) to 2.0 min (48 atoms, 60 k-points, cell with vacuum) on 16 vCPUs, summing to 11 min.", "Together these used 6.2 vCPU-hours.", "These runs were for 5 cuts of its faces together."]}}